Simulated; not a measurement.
{"formula": "Fr2Th(AsO4)2", "space_group": "I4_1/amd", "property": "electric field gradients and quadrupole couplings", "method": {"name": "r²SCAN", "program": "dft", "known_error": "In our tests on 74 crystals, 83 quadrupole couplings of various elements lay typically 10% from the measured ones, and within 25% four times in five, though small ones can be far off."}, "notes": ["The gradients are for atoms at rest. Vzz is the tensor's principal value of largest size. A coupling is the size of eQVzz/h, for the isotope's tabulated quadrupole moment Q (Stone, IAEA, INDC(NDS)-0833, 2021). A site's number counts its element's sites in the structure's order.", "Spin–orbit coupling is left out, which can move the gradients at and beside Th. In our tests it moved some heavy elements' by next to nothing, and Bi's in Bi₂Se₃ by over half.", "We haven't compared a gradient at Fr and Th with measurement, so the known error doesn't cover it.", "The remaining notes are on the crystal's structure and ground state.", "Nearly all the compounds of Fr from which the hull is built are copies of like elements' compounds, so a missing competing phase is likelier than usual.", "The gap in r²SCAN is typically 20 to 30% too narrow, by our tests."], "caution": "Some of these results are doubtful; see the notes after them.", "structure": {"origin_choice": 2, "cell": {"a": 7.44, "c": 18.494}, "sites": [["Fr", "8c", 0, 0, 0], ["Th", "4b", 0, 0.25, 0.375], ["As", "8e", 0, 0.25, 0.1994], ["O", "16h", 0, 0.0666, 0.6047], ["O", "16h", 0, 0.0755, 0.2579]], "relaxed_in": "r²SCAN", "starting_structure": "a guess, made by putting other elements into another crystal's structure, with its cell estimated from like compounds, by learned potentials and a fit to DFT's volumes"}, "values": {"sites": {"Fr": {"Vzz_1e21_V_per_m2": 45.3, "asymmetry": 0.8}, "Th": {"Vzz_1e21_V_per_m2": -1.91, "asymmetry": 0.0, "isotope": "229Th", "quadrupole_coupling_size_MHz": 143, "highest_NQR_line_MHz": 43.0}, "As": {"Vzz_1e21_V_per_m2": -1.78, "asymmetry": 0.69, "Vzz_axis": "along c", "isotope": "75As", "quadrupole_coupling_size_MHz": 13.4, "highest_NQR_line_MHz": 7.22}, "O1": {"Vzz_1e21_V_per_m2": 12.4, "asymmetry": 0.15, "isotope": "17O", "quadrupole_coupling_size_MHz": 7.66, "highest_NQR_line_MHz": 2.29}, "O2": {"Vzz_1e21_V_per_m2": 11.4, "asymmetry": 0.18, "isotope": "17O", "quadrupole_coupling_size_MHz": 7.08, "highest_NQR_line_MHz": 2.11}}}, "ground_state": {"method": "r²SCAN", "program": "dft", "energy_above_hull_meV_per_atom": 0, "magnetic_order": "none"}, "notes_on_the_results": {"notes": ["By Löwdin's projections, As's p orbital along the axis of Vzz holds 0.67 electrons, and the two across it 0.68 each on average. These counts move charge from anions to cations, so they compare only between sites with like neighbours, and to about 0.03 electron. In our tests an imbalance of under 0.2 electron followed the gradient poorly.", "Where the asymmetry is near 1, Vzz's sign and axis say little."]}, "run_times": {"this_property": ["r²SCAN single point with electric field gradients (26 atoms, 75 k-points): 42 s on 4 vCPUs (Intel Xeon).", "r²SCAN single point (26 atoms, 75 k-points): 66 s on 4 vCPUs (Intel Xeon).", "Together these used 7.2 vCPU-minutes."]}}